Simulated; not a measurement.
{"formula": "In2TeSe4", "space_group": "I4/m", "property": "point defect", "of": {"defect": "Sm on In's site"}, "method": {"name": "DD-RSH-CAM supercell at one k-point, with the atoms held where r²SCAN+rVV10 left them after a search in PBEsol, and corrected for its size, with the 4f electrons of Sm held in the core, as many as Sm³⁺ has", "program": "VASP 6.6.1, with our DFT code for the band gap and the permittivities, and pydefect 0.10.1 for the correction", "known_error": "This sort of defect wasn't checked systematically, but donors' levels deeper than 0.1 eV were 0.4 eV from measured ones on average, and anion vacancies' 0.2 eV; any level at which the 4f shell of Sm gains or loses an electron is missing, and so is any charge that needs one."}, "notes": ["Charges from +2 to 0 were calculated, in a supercell of 56 atoms whose images lie 12.8 Å apart. There, at one mean-value k-point, away from Γ, VASP relaxed eight defect structures with PBEsol, and then, with r²SCAN+rVV10, the best at each charge that the defect held. A relaxation stops, often at its first step in the second functional, once it is predicted to gain under 4 meV more in the first or 8 meV in the second, and that gain is counted. One that runs out of steps may have up to 50 meV left. The size correction (after Kumagai and Oba) uses a static permittivity of 10 to 23 by axis.", "Only the nearest neighbours are listed, so longer bonds may be left out.", "The remaining notes are on the crystal's structure and ground state.", "The gap in r²SCAN+rVV10 is typically 20 to 30% too narrow, by our tests."], "caution": "Some of these results are doubtful; see the notes after them.", "values": {"host_band_gap_eV": 2.19, "stable_charges": [0], "further_charges_may_be_stable": true, "transition_levels": []}, "structure": {"cell": {"a": 7.566, "c": 6.965}, "sites": [["In", "4d", 0, 0.5, 0.25], ["Te", "2a", 0, 0, 0], ["Se", "8h", 0.1891, 0.3236, 0]], "relaxed_in": "r²SCAN+rVV10", "starting_structure": "a calculated one from the Alexandria database"}, "ground_state": {"method": "r²SCAN+rVV10", "program": "our DFT code", "energy_above_hull_meV_per_atom": 0, "magnetic_order": "none"}, "notes_on_the_results": {"notes": ["VASP then ran DD-RSH-CAM on one of the defect's structures and on the perfect cell, with the atoms held. Those are the states that were stable in r²SCAN or might become so, and the hybrid hasn't tested any other charge. The valence-band top is the perfect cell's highest level, moved by r²SCAN's step from its k-point to the true top, and the gap of 2.2 eV is DD-RSH-CAM's by our DFT code. These values leave out spin–orbit coupling, which hardly changes the ground state's gap. DD-RSH-CAM's share of exact exchange falls from 100% at short range to 11% at long range, which is the inverse of the crystal's electronic permittivity, and is half way between at 0.4 Å.", "The defect is neutral at every Fermi level, with no level found in the gap. No positive state was found to be stable in the gap. No negative state was found to be stable in the gap.", "Counting from the valence-band top, the study from r²SCAN+rVV10's energies, in HSE06's gap of 2.1 eV, has no level in the gap.", "At a charge of 0, it has 4 Se at 2.84 Å, where In had 4 Se at 2.62 Å.", "The 4f electrons of Sm are held in the core, so any band edge, level or trapping that they would bring is left out. No run was made at a negative charge, since the search stops where PBEsol shows no level of the defect's own for more electrons, so such a state isn't ruled out."]}, "run_times": {"this_property": ["Our DFT code, r²SCAN DFPT permittivity and Born charges with their ground state (7 atoms, 72 k-points, 6×6×6 k-mesh for the density and further k-points of its own for the field's response): 28 s on 16 vCPUs (AMD EPYC).", "Our DFT code, RPA@r²SCAN dielectric matrix at one q-point with its ground state (7 atoms, 3 k-points, 832 empty bands, 150 eV screening cutoff): 13 s on 16 vCPUs (AMD EPYC).", "Our DFT code, DD-RSH-CAM single point (7 atoms, 45 k-points): 29 s on 16 vCPUs (AMD EPYC).", "Our DFT code, DD-RSH-CAM's screened stand-in single point with band energies (7 atoms, 45 k-points, bands at 8 k-points): 93 s on 16 vCPUs (Intel Xeon).", "Our DFT code, r²SCAN single point, 2 runs (7 atoms): 5 s (45 k-points) and 33 s (192 k-points) on 4 vCPUs (Intel Xeon Platinum 8488C).", "Our DFT code, r²SCAN single point with band energies, 5 runs (7 atoms): from 5 s (45 k-points, bands at 43 k-points) to 15 s (45 k-points, bands at 57 k-points) on 4 vCPUs, summing to 53 s.", "Our DFT code, HSE06 single point with band energies (7 atoms, 45 k-points, bands at 7 k-points): 72 s on 16 vCPUs (Intel Xeon).", "Our DFT code, r²SCAN DFPT Γ-point phonons, permittivity and Born charges with their ground state (7 atoms, 72 k-points, 6×6×6 k-mesh for the density and further k-points of its own for the field's response): 3.3 min on 4 vCPUs (Intel Xeon Platinum 8375C).", "pydefect, finite-size charge corrections, 4 runs: 2 to 3 s each on 4 vCPUs (AMD EPYC), summing to 11 s.", "Its runs, timed or not, include those on the perfect crystal, and the semilocal search for the defect's structures."]}}